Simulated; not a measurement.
{"material": "MoB on CdS(0001)", "family": "metallic compounds on III–V and II–VI semiconductors", "design": {"semiconductor": "CdS", "face": "(0001)", "contact": "MoB"}, "name": "MoB on CdS(0001)", "semiconductor": "CdS", "semiconductor_face": "(0001)", "contact": "MoB", "contact_structure": "relaxed from COD 9008953", "contact_space_group": "I4_1/amd", "spin": "none, so any magnetic order is left out", "terminating_element": null, "segregated_element": null, "method": "Periodic cells of alternating semiconductor and contact, each with two interfaces and its own orientation of the contact, which takes the strain. The learned potential PET-MAD chose each cell's endings and arrangement. Our DFT code then relaxed all but the semiconductor's middle in r²SCAN (PAW, 480 eV). A barrier joins r²SCAN's Fermi level to the bulk's HSE06 band edges through the electrostatic potential in that middle, with spin–orbit coupling in the valence edge. It is the named face's, and the interface energy is the mean of that face's and the opposite one's. The interface energy is against the bulk semiconductor and the strained contact, whose strain energy is the learned potential's, at the chemical potentials given, which are in the middle of any range that is left free, and against the pure element for any added atoms. That with no reservoir has each cell at the potentials that favour it least, of those that the two crystals allow. A relaxation has settled once its forces are under 0.12 eV/Å and the next step promises under 0.03 eV, or once they are under 0.35 eV/Å and two steps have gained under 0.03 eV.", "check_against_measurements": {"summary": "This method failed its comparison with measurements on such contacts. Against 47 published barriers of cleanly laid contacts on III–V crystals, nearly all pure metals and two on an antimony-covered face, it was 0.30 eV off (root mean square), and 0.19 eV too low on average. The difference between two contacts on one crystal was 0.22 eV off, which is worse than the 0.17 eV of predicting none, though the difference between two semiconductors under one metal did beat that. These compounds, the ordered alloys and interface energies are unchecked. So these values are this method's, and aren't known to be a real contact's.", "properties": {}}, "notes": ["on this polar face the barrier is rough, as the potential's slope in the semiconductor's middle is followed in a straight line to the face", "every interface is clean and at 0 K; the search lets the outer 3 to 4 Å of each crystal mix, which for a reactive metal can take up most or all of the contact, as that may be only 11 Å thick", "the search is short and can miss the lowest arrangement, and the barriers have no image lowering or band bending", "the k-mesh is shifted to leave out the zone's centre, so states at a band's very edge aren't sampled; a negative barrier means that the Fermi level lies in the band, and its size is rough", "VASP supplied the band edges' small steps from the k-mesh to the true extrema, and the spin–orbit shift", "the search could add or remove outer atoms, so the element that meets the contact needn't be the one that usually ends this face", "the comparison with measurements above has no II–VI crystal; in a separate one, electron barriers on ZnS, ZnTe and CdTe were nearly 0.4 eV too low"], "caution": "Some of these results are doubtful; see the notes after them.", "electron_barrier_eV": 0.11, "hole_barrier_eV": 2.06, "hse06_band_gap_eV": 2.16, "interface_energy_J_per_m2": 1.57, "interface_energy_with_no_reservoir_J_per_m2": 2.21, "values_are": "means over the cells", "cells_without_a_result": 0, "barrier_standard_error_eV": 0.11, "barrier_standard_error_is": "from these cells' scatter", "chemical_potentials_against_the_elements_eV": {"Cd": -0.81, "S": -0.81, "Mo": -0.53, "B": -0.53}, "cells": [{"contact_face": "(001)", "contact_strains_percent": [4.3, -5.3], "area_angstrom2": 105.4, "formula": "B110Cd47Mo110S58", "electron_barrier_eV": 0.22, "hole_barrier_eV": 1.94, "interface_energy_J_per_m2": 1.57, "rough_electron_barrier_at_the_opposite_face_eV": 1.04, "k_mesh": [4, 2, 1], "largest_force_eV_per_angstrom": 0.076, "relaxation_settled": true, "thickest_mixed_layer_angstrom": 0.0, "contact_atoms": 220, "contact_atoms_over_3.6_angstrom_from_the_semiconductors": 166, "structure_from_the_learned_potential": {"lattice_angstrom": [[0.0, 7.223, 0.0], [-14.596, -3.612, 0.0], [-2.487, 2.163, 46.511]], "species": ["Mo", "Mo", "Mo", "Mo", "Mo", "Mo", "Mo", "Mo", "Mo", "Mo", "Mo", "B", "B", "B", "B", "B", "B", "B", "B", "B", "B", "B", "B", "B", "B", "B", "B", "B", "B", "B", "B", "B", "B", "Mo", "Mo", "Mo", "Mo", "Mo", "Mo", "Mo", "Mo", "Mo", "Mo", "Mo", "S", "S", "S", "S", "S", "S", "S", "Cd", "Cd", "Cd", "Cd", "Cd", "S", "S", "S", "S", "S", "S", "S", "Cd", "Cd", "Cd", "Cd", "Cd", "Cd", "Cd", "S", "S", "S", "S", "S", "S", "S", "Cd", "Cd", "Cd", "Cd", "Cd", "Cd", "Cd", "S", "S", "S", "S", "S", "S", "S", "Cd", "Cd", "Cd", "Cd", "Cd", "Cd", "Cd", "S", "S", "S", "S", "S", "S", "S", "Cd", "Cd", "Cd", "Cd", "Cd", "Cd", "Cd", "S", "S", "S", "S", "S", "S", "S", "Cd", "Cd", "Cd", "Cd", "Cd", "Cd", "Cd", "S", "S", "S", "S", "S", "S", "S", "Cd", "Cd", "Cd", "Cd", "Cd", "Cd", "Cd", "S", "S", "S", "S", "S", "S", "S", "S", "S", "Mo", "Mo", "Mo", "Mo", "Mo", "Mo", "Mo", "Mo", "Mo", "Mo", "Mo", "B", "B", "B", "B", "B", "B", "B", "B", "B", "B", "B", "B", "B", "B", "B", "B", "B", "B", "B", "B", "B", "B", "Mo", "Mo", "Mo", "Mo", "Mo", "Mo", "Mo", "Mo", "Mo", "Mo", "Mo", "Mo", "Mo", "Mo", "Mo", "Mo", "Mo", "Mo", "Mo", "Mo", "Mo", "Mo", "B", "B", "B", "B", "B", "B", "B", "B", "B", "B", "B", "B", "B", "B", "B", "B", "B", "B", "B", "B", "B", "B", "Mo", "Mo", "Mo", "Mo", "Mo", "Mo", "Mo", "Mo", "Mo", "Mo", "Mo", "Mo", "Mo", "Mo", "Mo", "Mo", "Mo", "Mo", "Mo", "Mo", "Mo", "Mo", "B", "B", "B", "B", "B", "B", "B", "B", "B", "B", "B", "B", "B", "B", "B", "B", "B", "B", "B", "B", "B", "B", "Mo", "Mo", "Mo", "Mo", "Mo", "Mo", "Mo", "Mo", "Mo", "Mo", "Mo", "Mo", "Mo", "Mo", "Mo", "Mo", "Mo", "Mo", "Mo", "Mo", "Mo", "Mo", "B", "B", "B", "B", "B", "B", "B", "B", "B", "B", "B", "B", "B", "B", "B", "B", "B", "B", "B", "B", "B", "B", "Mo", "Mo", "Mo", "Mo", "Mo", "Mo", "Mo", "Mo", "Mo", "Mo", "Mo"], "cartesian_positions_angstrom": [[-14.033, -2.577, -16.436], [-0.775, 4.021, -16.415], [-8.712, 0.084, -16.396], [-11.378, -1.253, -16.395], [-4.743, 5.639, -16.383], [-12.719, 1.716, -16.389], [-6.086, 1.384, -16.38], [-10.027, 3.016, -16.382], [-7.394, 4.338, -16.37], [-2.08, -0.29, -16.374], [-3.427, 2.705, -16.363], [-13.374, -0.42, -15.697], [-1.435, 1.86, -15.688], [-9.391, -2.076, -15.674], [-6.718, -0.74, -15.658], [-12.041, 3.843, -15.649], [-8.06, 2.198, -15.634], [-4.086, 0.55, -15.629], [-10.719, 0.87, -15.629], [-5.401, 3.55, -15.601], [-0.103, 6.135, -15.608], [-2.74, 4.804, -15.585], [-0.104, 2.529, -14.79], [-8.064, -1.402, -14.747], [-2.748, 1.206, -14.697], [-13.396, 3.234, -14.686], [-12.053, 0.229, -14.687], [-10.691, 4.433, -14.678], [-6.71, 2.879, -14.666], [-9.425, 1.522, -14.641], [-5.41, -0.053, -14.628], [-1.394, 5.428, -14.63], [-4.071, 4.204, -14.617], [-12.681, -1.864, -13.984], [-11.456, 2.346, -13.973], [-10.083, -0.692, -13.959], [-4.698, 2.087, -13.94], [-3.354, 6.319, -13.935], [-13.987, 1.03, -13.928], [-7.434, 0.779, -13.923], [-6.063, 5.081, -13.908], [-0.805, 0.402, -13.918], [-8.678, 3.623, -13.901], [-2.081, 3.267, -13.884], [-8.082, -1.439, -12.579], [-0.045, 2.512, -12.515], [-11.294, -1.527, -12.031], [-7.905, 2.172, -12.01], [-12.909, 2.131, -12.011], [-2.006, -0.266, -11.973], [-3.482, 2.469, -11.956], [-4.817, -0.61, -11.464], [-10.31, 3.297, -11.411], [-5.849, 3.695, -11.378], [-1.958, 4.537, -11.223], [-12.34, 0.189, -10.643], [-8.351, -0.058, -9.09], [-4.295, -0.029, -9.041], [-0.058, 0.028, -9.035], [-10.418, 3.506, -8.924], [-6.244, 3.614, -8.897], [-2.066, 3.736, -8.866], [-12.495, -0.0, -8.283], [-4.164, 2.401, -8.107], [-8.327, 2.229, -8.084], [-10.239, -1.286, -8.045], [-0.085, 2.298, -8.049], [-2.085, 6.188, -8.037], [-6.382, -1.176, -8.041], [-12.657, 2.59, -8.015], [-14.596, -1.204, -5.5], [-10.426, -1.204, -5.5], [-12.511, 2.408, -5.5], [-6.256, -1.204, -5.5], [-8.341, 2.408, -5.5], [-2.085, 6.019, -5.5], [-4.17, 2.408, -5.5], [-12.511, 0.0, -4.666], [-8.341, 0.0, -4.666], [-10.426, 3.612, -4.666], [-4.17, 0.0, -4.666], [-6.256, 3.612, -4.666], [0.0, 0.0, -4.666], [-2.085, 3.612, -4.666], [-12.511, 0.0, -2.112], [-8.341, 0.0, -2.112], [-10.426, 3.612, -2.112], [-4.17, 0.0, -2.112], [-6.256, 3.612, -2.112], [0.0, 0.0, -2.112], [-2.085, 3.612, -2.112], [-14.596, -1.204, -1.277], [-10.426, -1.204, -1.277], [-12.511, 2.408, -1.277], [-6.256, -1.204, -1.277], [-8.341, 2.408, -1.277], [-2.085, 6.019, -1.277], [-4.17, 2.408, -1.277], [-14.596, -1.204, 1.277], [-10.426, -1.204, 1.277], [-12.511, 2.408, 1.277], [-6.256, -1.204, 1.277], [-8.341, 2.408, 1.277], [-2.085, 6.019, 1.277], [-4.17, 2.408, 1.277], [-12.511, 0.0, 2.112], [-8.341, 0.0, 2.112], [-10.426, 3.612, 2.112], [-4.17, 0.0, 2.112], [-6.256, 3.612, 2.112], [0.0, 0.0, 2.112], [-2.085, 3.612, 2.112], [-12.511, 0.0, 4.666], [-8.341, 0.0, 4.666], [-10.426, 3.612, 4.666], [-4.17, 0.0, 4.666], [-6.256, 3.612, 4.666], [0.0, 0.0, 4.666], [-2.085, 3.612, 4.666], [-14.596, -1.204, 5.5], [-10.426, -1.204, 5.5], [-12.511, 2.408, 5.5], [-6.256, -1.204, 5.5], [-8.341, 2.408, 5.5], [-2.085, 6.019, 5.5], [-4.17, 2.408, 5.5], [-14.573, -1.185, 8.002], [-6.193, -1.235, 8.031], [-8.369, 2.348, 8.044], [-10.474, -1.282, 8.052], [-12.51, 2.318, 8.078], [-2.11, 6.095, 8.13], [-4.14, 2.456, 8.145], [-8.335, -0.113, 8.686], [-14.548, -3.6, 8.788], [-2.003, 3.679, 8.888], [-6.295, 3.562, 8.877], [-4.214, 0.058, 8.968], [-10.439, 3.543, 8.88], [-12.521, -0.067, 8.979], [-7.286, 4.255, 11.148], [-0.583, 3.939, 11.154], [-13.927, -2.782, 11.163], [-8.578, 0.06, 11.214], [-10.647, 3.883, 11.485], [-5.305, -0.09, 11.571], [-11.883, 0.18, 11.595], [-2.479, 1.06, 11.605], [-3.893, 4.092, 11.627], [-12.472, -2.099, 12.973], [-5.9, 4.879, 13.002], [-1.938, 3.216, 13.016], [-8.611, 3.611, 13.02], [-4.476, 1.815, 13.037], [-3.364, 6.259, 13.042], [-9.899, -0.63, 13.058], [-13.852, 0.848, 13.058], [-7.229, 0.529, 13.073], [-0.587, 0.338, 13.07], [-11.224, 2.199, 13.122], [-6.56, 2.686, 13.732], [-1.29, 5.412, 13.759], [-13.188, 3.007, 13.795], [-9.248, 1.443, 13.818], [-7.911, -1.534, 13.834], [-14.511, -1.225, 13.837], [-3.92, 4.05, 13.848], [-10.551, 4.395, 13.918], [-11.875, 0.081, 13.962], [-2.591, 1.103, 13.967], [-5.244, -0.234, 13.976], [-7.902, 2.089, 14.708], [-5.25, 3.365, 14.711], [-14.538, 2.392, 14.716], [-2.593, 4.727, 14.732], [-11.878, 3.699, 14.806], [-9.222, -2.17, 14.81], [-13.208, -0.584, 14.828], [-6.577, -0.906, 14.842], [-1.259, 1.771, 14.842], [-10.554, 0.762, 14.866], [-3.921, 0.439, 14.92], [-7.222, 4.184, 15.49], [-0.617, 3.904, 15.493], [-13.85, -2.71, 15.498], [-8.564, -0.04, 15.527], [-1.932, -0.42, 15.546], [-5.912, 1.301, 15.549], [-9.892, 2.884, 15.555], [-4.561, 5.485, 15.565], [-3.278, 2.614, 15.566], [-12.557, 1.596, 15.572], [-11.215, -1.391, 15.59], [-14.539, 2.402, 17.356], [-13.215, -0.553, 17.359], [-11.882, 3.707, 17.362], [-2.588, 4.698, 17.365], [-1.259, 1.745, 17.352], [-5.25, 3.393, 17.365], [-3.92, 0.434, 17.37], [-7.897, 2.08, 17.354], [-6.574, -0.885, 17.353], [-10.55, 0.762, 17.362], [-9.218, -2.202, 17.354], [-1.928, -0.385, 18.07], [-0.601, 3.877, 18.069], [-13.872, -2.691, 18.066], [-4.583, 5.522, 18.073], [-3.252, 2.564, 18.071], [-7.236, 4.208, 18.067], [-5.912, 1.249, 18.068], [-9.888, 2.895, 18.072], [-8.56, -0.062, 18.067], [-12.547, 1.572, 18.074], [-11.216, -1.378, 18.068], [-1.262, 5.355, 19.105], [-14.535, -1.213, 19.098], [-13.209, 3.055, 19.103], [-3.918, 4.042, 19.108], [-2.588, 1.088, 19.101], [-6.574, 2.728, 19.104], [-5.248, -0.228, 19.102], [-9.224, 1.415, 19.102], [-7.897, -1.54, 19.097], [-11.881, 0.099, 19.101], [-10.55, 4.37, 19.1], [-0.599, 0.265, 19.815], [-13.87, 0.922, 19.816], [-12.542, -2.034, 19.814], [-3.252, 6.175, 19.818], [-1.925, 3.22, 19.816], [-5.908, 4.862, 19.817], [-4.581, 1.908, 19.816], [-8.56, 3.549, 19.816], [-7.235, 0.594, 19.813], [-11.215, 2.235, 19.816], [-9.886, -0.722, 19.813], [-2.59, 1.085, 21.62], [-1.262, 5.353, 21.62], [-14.531, -1.213, 21.62], [-5.244, -0.228, 21.62], [-3.917, 4.04, 21.62], [-7.898, -1.541, 21.62], [-6.571, 2.727, 21.62], [-10.551, 4.369, 21.619], [-9.224, 1.413, 21.619], [-13.204, 3.056, 21.619], [-11.877, 0.1, 21.619], [-3.254, 6.173, 22.328], [-1.927, 3.218, 22.327], [-0.6, 0.263, 22.327], [-5.908, 4.86, 22.328], [-4.581, 1.904, 22.328], [-8.562, 3.546, 22.328], [-7.235, 0.591, 22.328], [-11.215, 2.233, 22.327], [-9.888, -0.722, 22.327], [-13.868, 0.919, 22.327], [-12.542, -2.035, 22.327], [-1.927, -0.394, 23.35], [-0.6, 3.874, 23.35], [-13.869, -2.692, 23.35], [-4.582, 5.516, 23.35], [-3.254, 2.561, 23.35], [-7.235, 4.203, 23.351], [-5.909, 1.248, 23.35], [-9.888, 2.89, 23.35], [-8.562, -0.065, 23.35], [-12.542, 1.576, 23.35], [-11.215, -1.378, 23.35], [-3.917, 0.428, 24.056], [-2.59, 4.696, 24.056], [-1.262, 1.742, 24.055], [-6.571, -0.885, 24.056], [-5.244, 3.383, 24.056], [-9.224, -2.198, 24.057], [-7.898, 2.07, 24.057], [-11.877, 3.712, 24.056], [-10.55, 0.757, 24.056], [-14.531, 2.398, 24.055], [-13.204, -0.556, 24.055], [-1.926, -0.396, 25.858], [-0.597, 3.872, 25.859], [-13.865, -2.694, 25.859], [-4.582, 5.515, 25.861], [-3.254, 2.559, 25.86], [-7.233, 4.201, 25.864], [-5.908, 1.247, 25.862], [-9.885, 2.889, 25.864], [-8.559, -0.067, 25.864], [-12.539, 1.576, 25.862], [-11.211, -1.38, 25.862], [-3.919, 0.423, 26.572], [-2.59, 4.691, 26.571], [-1.261, 1.737, 26.569], [-6.571, -0.889, 26.578], [-5.247, 3.378, 26.578], [-9.22, -2.2, 26.578], [-7.894, 2.068, 26.582], [-11.876, 3.708, 26.576], [-10.549, 0.754, 26.578], [-14.528, 2.395, 26.572], [-13.202, -0.56, 26.573], [-3.255, 6.165, 27.604], [-1.924, 3.215, 27.6], [-0.597, 0.26, 27.599], [-5.909, 4.857, 27.608], [-4.582, 1.9, 27.604], [-8.556, 3.543, 27.61], [-7.233, 0.591, 27.608], [-11.212, 2.232, 27.61], [-9.884, -0.722, 27.612], [-13.864, 0.917, 27.601], [-12.536, -2.038, 27.605], [-2.589, 1.076, 28.313], [-1.257, 5.352, 28.311], [-14.525, -1.225, 28.316], [-5.246, -0.229, 28.322], [-3.92, 4.032, 28.314], [-7.893, -1.544, 28.328], [-6.567, 2.721, 28.332], [-10.545, 4.37, 28.319], [-9.217, 1.409, 28.323], [-13.203, 3.056, 28.322], [-11.873, 0.095, 28.32]]}, "structure_relaxed_in_r2scan": {"lattice_angstrom": [[0.0, 7.223, 0.0], [-14.596, -3.612, 0.0], [-2.494, 2.168, 46.561]], "species": ["Mo", "Mo", "Mo", "Mo", "Mo", "Mo", "Mo", "Mo", "Mo", "Mo", "Mo", "B", "B", "B", "B", "B", "B", "B", "B", "B", "B", "B", "B", "B", "B", "B", "B", "B", "B", "B", "B", "B", "B", "Mo", "Mo", "Mo", "Mo", "Mo", "Mo", "Mo", "Mo", "Mo", "Mo", "Mo", "S", "S", "S", "S", "S", "S", "S", "Cd", "Cd", "Cd", "Cd", "Cd", "S", "S", "S", "S", "S", "S", "S", "Cd", "Cd", "Cd", "Cd", "Cd", "Cd", "Cd", "S", "S", "S", "S", "S", "S", "S", "Cd", "Cd", "Cd", "Cd", "Cd", "Cd", "Cd", "S", "S", "S", "S", "S", "S", "S", "Cd", "Cd", "Cd", "Cd", "Cd", "Cd", "Cd", "S", "S", "S", "S", "S", "S", "S", "Cd", "Cd", "Cd", "Cd", "Cd", "Cd", "Cd", "S", "S", "S", "S", "S", "S", "S", "Cd", "Cd", "Cd", "Cd", "Cd", "Cd", "Cd", "S", "S", "S", "S", "S", "S", "S", "Cd", "Cd", "Cd", "Cd", "Cd", "Cd", "Cd", "S", "S", "S", "S", "S", "S", "S", "S", "S", "Mo", "Mo", "Mo", "Mo", "Mo", "Mo", "Mo", "Mo", "Mo", "Mo", "Mo", "B", "B", "B", "B", "B", "B", "B", "B", "B", "B", "B", "B", "B", "B", "B", "B", "B", "B", "B", "B", "B", "B", "Mo", "Mo", "Mo", "Mo", "Mo", "Mo", "Mo", "Mo", "Mo", "Mo", "Mo", "Mo", "Mo", "Mo", "Mo", "Mo", "Mo", "Mo", "Mo", "Mo", "Mo", "Mo", "B", "B", "B", "B", "B", "B", "B", "B", "B", "B", "B", "B", "B", "B", "B", "B", "B", "B", "B", "B", "B", "B", "Mo", "Mo", "Mo", "Mo", "Mo", "Mo", "Mo", "Mo", "Mo", "Mo", "Mo", "Mo", "Mo", "Mo", "Mo", "Mo", "Mo", "Mo", "Mo", "Mo", "Mo", "Mo", "B", "B", "B", "B", "B", "B", "B", "B", "B", "B", "B", "B", "B", "B", "B", "B", "B", "B", "B", "B", "B", "B", "Mo", "Mo", "Mo", "Mo", "Mo", "Mo", "Mo", "Mo", "Mo", "Mo", "Mo", "Mo", "Mo", "Mo", "Mo", "Mo", "Mo", "Mo", "Mo", "Mo", "Mo", "Mo", "B", "B", "B", "B", "B", "B", "B", "B", "B", "B", "B", "B", "B", "B", "B", "B", "B", "B", "B", "B", "B", "B", "Mo", "Mo", "Mo", "Mo", "Mo", "Mo", "Mo", "Mo", "Mo", "Mo", "Mo"], "cartesian_positions_angstrom": [[-14.03, -2.565, -16.502], [-0.766, 4.017, -16.49], [-8.714, 0.094, -16.463], [-11.371, -1.256, -16.455], [-4.752, 5.662, -16.451], [-12.72, 1.711, -16.458], [-6.082, 1.397, -16.448], [-10.016, 3.016, -16.452], [-7.398, 4.34, -16.445], [-2.078, -0.27, -16.447], [-3.417, 2.719, -16.435], [-13.364, -0.425, -15.728], [-1.428, 1.869, -15.722], [-9.391, -2.062, -15.72], [-6.716, -0.722, -15.705], [-12.033, 3.834, -15.709], [-8.059, 2.204, -15.664], [-4.086, 0.568, -15.678], [-10.712, 0.883, -15.682], [-5.397, 3.558, -15.674], [-0.1, 6.144, -15.714], [-2.747, 4.828, -15.674], [-0.098, 2.533, -14.828], [-8.059, -1.392, -14.797], [-2.744, 1.217, -14.743], [-13.403, 3.238, -14.742], [-12.045, 0.229, -14.734], [-10.687, 4.429, -14.715], [-6.698, 2.885, -14.691], [-9.425, 1.53, -14.666], [-5.402, -0.03, -14.659], [-1.387, 5.438, -14.712], [-4.071, 4.233, -14.667], [-12.671, -1.88, -14.033], [-11.461, 2.353, -14.052], [-10.082, -0.677, -14.016], [-4.695, 2.107, -14.03], [-3.335, 6.324, -14.026], [-13.988, 1.054, -13.997], [-7.424, 0.786, -13.963], [-6.074, 5.079, -13.979], [-0.806, 0.385, -13.981], [-8.684, 3.642, -13.956], [-2.097, 3.317, -13.964], [-8.065, -1.436, -12.631], [-0.073, 2.511, -12.628], [-11.286, -1.499, -12.037], [-7.933, 2.166, -11.986], [-12.907, 2.11, -12.037], [-2.019, -0.29, -11.988], [-3.551, 2.49, -11.969], [-4.818, -0.643, -11.524], [-10.326, 3.304, -11.434], [-5.876, 3.73, -11.389], [-1.989, 4.518, -11.243], [-12.358, 0.187, -10.643], [-8.34, -0.078, -9.093], [-4.282, -0.033, -9.064], [-0.049, 0.027, -9.052], [-10.417, 3.497, -8.923], [-6.251, 3.606, -8.878], [-2.049, 3.726, -8.867], [-12.489, -0.008, -8.282], [-4.155, 2.394, -8.121], [-8.321, 2.216, -8.092], [-10.233, -1.298, -8.049], [-0.077, 2.289, -8.047], [-2.083, 6.179, -8.048], [-6.354, -1.181, -8.043], [-12.654, 2.582, -8.019], [-14.596, -1.204, -5.5], [-10.426, -1.204, -5.5], [-12.511, 2.408, -5.5], [-6.256, -1.204, -5.5], [-8.341, 2.408, -5.5], [-2.085, 6.019, -5.5], [-4.17, 2.408, -5.5], [-12.511, 0.0, -4.666], [-8.341, 0.0, -4.666], [-10.426, 3.612, -4.666], [-4.17, 0.0, -4.666], [-6.256, 3.612, -4.666], [0.0, 0.0, -4.666], [-2.085, 3.612, -4.666], [-12.511, 0.0, -2.112], [-8.341, 0.0, -2.112], [-10.426, 3.612, -2.112], [-4.17, 0.0, -2.112], [-6.256, 3.612, -2.112], [0.0, 0.0, -2.112], [-2.085, 3.612, -2.112], [-14.596, -1.204, -1.277], [-10.426, -1.204, -1.277], [-12.511, 2.408, -1.277], [-6.256, -1.204, -1.277], [-8.341, 2.408, -1.277], [-2.085, 6.019, -1.277], [-4.17, 2.408, -1.277], [-14.596, -1.204, 1.277], [-10.426, -1.204, 1.277], [-12.511, 2.408, 1.277], [-6.256, -1.204, 1.277], [-8.341, 2.408, 1.277], [-2.085, 6.019, 1.277], [-4.17, 2.408, 1.277], [-12.511, 0.0, 2.112], [-8.341, 0.0, 2.112], [-10.426, 3.612, 2.112], [-4.17, 0.0, 2.112], [-6.256, 3.612, 2.112], [0.0, 0.0, 2.112], [-2.085, 3.612, 2.112], [-12.511, 0.0, 4.666], [-8.341, 0.0, 4.666], [-10.426, 3.612, 4.666], [-4.17, 0.0, 4.666], [-6.256, 3.612, 4.666], [0.0, 0.0, 4.666], [-2.085, 3.612, 4.666], [-14.596, -1.204, 5.5], [-10.426, -1.204, 5.5], [-12.511, 2.408, 5.5], [-6.256, -1.204, 5.5], [-8.341, 2.408, 5.5], [-2.085, 6.019, 5.5], [-4.17, 2.408, 5.5], [-14.595, -1.205, 7.995], [-6.183, -1.256, 8.027], [-8.357, 2.324, 8.032], [-10.496, -1.283, 8.06], [-12.489, 2.313, 8.079], [-2.12, 6.078, 8.111], [-4.128, 2.434, 8.137], [-8.331, -0.155, 8.708], [-14.556, -3.63, 8.775], [-2.021, 3.663, 8.919], [-6.279, 3.534, 8.874], [-4.203, 0.039, 8.995], [-10.41, 3.537, 8.897], [-12.558, -0.074, 9.006], [-7.256, 4.212, 11.133], [-0.604, 3.998, 11.129], [-13.893, -2.85, 11.152], [-8.622, 0.244, 11.19], [-10.58, 3.947, 11.509], [-5.308, -0.078, 11.539], [-11.918, 0.202, 11.627], [-2.486, 1.043, 11.58], [-3.906, 4.085, 11.658], [-12.522, -2.137, 12.999], [-5.928, 4.88, 13.041], [-1.9, 3.216, 13.039], [-8.583, 3.611, 13.046], [-4.475, 1.785, 13.042], [-3.362, 6.308, 13.044], [-9.882, -0.607, 13.054], [-13.877, 0.877, 13.087], [-7.243, 0.54, 13.099], [-0.579, 0.334, 13.1], [-11.222, 2.221, 13.142], [-6.555, 2.699, 13.77], [-1.286, 5.415, 13.789], [-13.192, 3.017, 13.827], [-9.236, 1.448, 13.836], [-7.912, -1.518, 13.832], [-14.513, -1.226, 13.844], [-3.915, 4.05, 13.845], [-10.555, 4.396, 13.934], [-11.88, 0.103, 13.96], [-2.581, 1.105, 13.988], [-5.251, -0.23, 13.991], [-7.896, 2.089, 14.74], [-5.241, 3.362, 14.735], [-14.535, 2.404, 14.764], [-2.593, 4.738, 14.749], [-11.876, 3.706, 14.846], [-9.224, -2.167, 14.8], [-13.206, -0.572, 14.82], [-6.578, -0.891, 14.861], [-1.253, 1.759, 14.864], [-10.549, 0.763, 14.86], [-3.918, 0.444, 14.934], [-7.22, 4.198, 15.514], [-0.618, 3.899, 15.512], [-13.841, -2.696, 15.535], [-8.573, -0.046, 15.55], [-1.934, -0.425, 15.578], [-5.907, 1.307, 15.574], [-9.886, 2.888, 15.58], [-4.562, 5.491, 15.591], [-3.268, 2.611, 15.59], [-12.547, 1.599, 15.596], [-11.218, -1.374, 15.603], [-14.534, 2.404, 17.344], [-13.211, -0.546, 17.342], [-11.878, 3.708, 17.344], [-2.588, 4.7, 17.347], [-1.262, 1.762, 17.342], [-5.247, 3.398, 17.34], [-3.918, 0.438, 17.344], [-7.897, 2.077, 17.334], [-6.57, -0.89, 17.338], [-10.551, 0.772, 17.348], [-9.219, -2.194, 17.336], [-1.925, -0.379, 18.063], [-0.6, 3.883, 18.064], [-13.869, -2.682, 18.058], [-4.577, 5.53, 18.073], [-3.258, 2.566, 18.073], [-7.235, 4.213, 18.062], [-5.909, 1.253, 18.063], [-9.885, 2.902, 18.074], [-8.559, -0.06, 18.061], [-12.543, 1.58, 18.078], [-11.215, -1.369, 18.069], [-1.264, 5.362, 19.109], [-14.532, -1.207, 19.104], [-13.208, 3.061, 19.106], [-3.918, 4.046, 19.112], [-2.589, 1.096, 19.105], [-6.571, 2.732, 19.102], [-5.246, -0.224, 19.104], [-9.221, 1.422, 19.104], [-7.896, -1.535, 19.102], [-11.878, 0.105, 19.106], [-10.55, 4.376, 19.103], [-0.601, 0.275, 19.802], [-13.87, 0.925, 19.808], [-12.54, -2.028, 19.806], [-3.252, 6.189, 19.805], [-1.927, 3.226, 19.807], [-5.907, 4.866, 19.806], [-4.583, 1.907, 19.806], [-8.559, 3.558, 19.807], [-7.234, 0.599, 19.803], [-11.214, 2.242, 19.809], [-9.888, -0.718, 19.806], [-2.589, 1.089, 21.622], [-1.262, 5.359, 21.621], [-14.531, -1.205, 21.624], [-5.247, -0.221, 21.622], [-3.917, 4.045, 21.617], [-7.896, -1.536, 21.624], [-6.574, 2.734, 21.621], [-10.551, 4.376, 21.621], [-9.223, 1.42, 21.624], [-13.206, 3.063, 21.621], [-11.876, 0.106, 21.622], [-3.253, 6.18, 22.325], [-1.926, 3.226, 22.323], [-0.599, 0.27, 22.322], [-5.909, 4.867, 22.326], [-4.583, 1.914, 22.324], [-8.561, 3.555, 22.326], [-7.235, 0.599, 22.327], [-11.214, 2.241, 22.327], [-9.885, -0.715, 22.326], [-13.868, 0.927, 22.323], [-12.542, -2.028, 22.324], [-1.925, -0.388, 23.344], [-0.599, 3.883, 23.346], [-13.869, -2.685, 23.346], [-4.581, 5.522, 23.347], [-3.254, 2.568, 23.343], [-7.235, 4.211, 23.35], [-5.909, 1.257, 23.347], [-9.888, 2.898, 23.35], [-8.56, -0.057, 23.349], [-12.542, 1.585, 23.348], [-11.214, -1.373, 23.348], [-3.918, 0.435, 24.05], [-2.59, 4.701, 24.048], [-1.261, 1.748, 24.05], [-6.574, -0.878, 24.052], [-5.246, 3.394, 24.051], [-9.222, -2.192, 24.056], [-7.896, 2.077, 24.053], [-11.88, 3.719, 24.052], [-10.551, 0.76, 24.054], [-14.532, 2.402, 24.052], [-13.204, -0.551, 24.05], [-1.929, -0.385, 25.856], [-0.599, 3.883, 25.858], [-13.865, -2.682, 25.862], [-4.583, 5.523, 25.864], [-3.255, 2.568, 25.858], [-7.235, 4.209, 25.873], [-5.909, 1.249, 25.866], [-9.885, 2.899, 25.869], [-8.561, -0.056, 25.867], [-12.539, 1.58, 25.864], [-11.214, -1.37, 25.868], [-3.919, 0.431, 26.565], [-2.593, 4.701, 26.56], [-1.262, 1.746, 26.563], [-6.572, -0.879, 26.577], [-5.247, 3.387, 26.569], [-9.224, -2.19, 26.578], [-7.894, 2.076, 26.58], [-11.878, 3.717, 26.571], [-10.55, 0.763, 26.574], [-14.532, 2.404, 26.562], [-13.202, -0.548, 26.571], [-3.256, 6.176, 27.593], [-1.926, 3.22, 27.588], [-0.602, 0.271, 27.599], [-5.907, 4.872, 27.615], [-4.584, 1.912, 27.6], [-8.558, 3.552, 27.612], [-7.237, 0.605, 27.606], [-11.215, 2.245, 27.605], [-9.888, -0.716, 27.61], [-13.868, 0.924, 27.601], [-12.536, -2.028, 27.605], [-2.594, 1.087, 28.324], [-1.264, 5.358, 28.324], [-14.53, -1.208, 28.33], [-5.248, -0.217, 28.341], [-3.916, 4.035, 28.329], [-7.898, -1.527, 28.346], [-6.569, 2.734, 28.346], [-10.546, 4.365, 28.345], [-9.224, 1.42, 28.343], [-13.21, 3.062, 28.333], [-11.876, 0.113, 28.342]]}}, {"contact_face": "(001)", "contact_strains_percent": [-1.6, -5.3], "area_angstrom2": 90.4, "formula": "B61Cd42Mo60S50", "electron_barrier_eV": -0.01, "hole_barrier_eV": 2.17, "interface_energy_J_per_m2": 1.56, "rough_electron_barrier_at_the_opposite_face_eV": -0.13, "k_mesh": [4, 4, 1], "largest_force_eV_per_angstrom": 0.112, "relaxation_settled": true, "thickest_mixed_layer_angstrom": 0.0, "contact_atoms": 121, "contact_atoms_over_3.6_angstrom_from_the_semiconductors": 79, "structure_from_the_learned_potential": {"lattice_angstrom": [[-8.341, 0.0, 0.0], [2.085, -10.835, 0.0], [-3.4, 1.086, 38.551]], "species": ["Mo", "Mo", "Mo", "Mo", "Mo", "Mo", "Mo", "Mo", "Mo", "Mo", "B", "B", "B", "B", "B", "B", "B", "B", "B", "B", "B", "B", "B", "B", "B", "B", "B", "B", "B", "B", "Mo", "Mo", "Mo", "Mo", "Mo", "Mo", "Mo", "Mo", "Mo", "Mo", "S", "S", "S", "S", "S", "S", "S", "Cd", "Cd", "Cd", "Cd", "Cd", "Cd", "S", "S", "S", "S", "S", "S", "Cd", "Cd", "Cd", "Cd", "Cd", "Cd", "S", "S", "S", "S", "S", "S", "Cd", "Cd", "Cd", "Cd", "Cd", "Cd", "S", "S", "S", "S", "S", "S", "Cd", "Cd", "Cd", "Cd", "Cd", "Cd", "S", "S", "S", "S", "S", "S", "Cd", "Cd", "Cd", "Cd", "Cd", "Cd", "S", "S", "S", "S", "S", "S", "Cd", "Cd", "Cd", "Cd", "Cd", "Cd", "S", "S", "S", "S", "S", "S", "Cd", "Cd", "Cd", "Cd", "Cd", "Cd", "S", "S", "S", "S", "S", "S", "S", "B", "Mo", "Mo", "Mo", "Mo", "Mo", "Mo", "Mo", "Mo", "Mo", "Mo", "B", "B", "B", "B", "B", "B", "B", "B", "B", "B", "B", "B", "B", "B", "B", "B", "B", "B", "B", "B", "Mo", "Mo", "Mo", "Mo", "Mo", "Mo", "Mo", "Mo", "Mo", "Mo", "Mo", "Mo", "Mo", "Mo", "Mo", "Mo", "Mo", "Mo", "Mo", "Mo", "B", "B", "B", "B", "B", "B", "B", "B", "B", "B", "B", "B", "B", "B", "B", "B", "B", "B", "B", "B", "Mo", "Mo", "Mo", "Mo", "Mo", "Mo", "Mo", "Mo", "Mo", "Mo"], "cartesian_positions_angstrom": [[-2.007, -9.623, -16.774], [0.078, -3.132, -16.768], [-4.119, -7.447, -16.761], [-2.032, -0.933, -16.754], [-2.006, -5.282, -16.735], [-4.114, -3.11, -16.724], [-6.176, -0.959, -16.729], [-6.201, -9.612, -16.717], [-6.199, -5.284, -16.703], [0.068, -7.445, -16.696], [-2.024, -3.104, -16.049], [-2.018, -7.447, -16.036], [0.082, -0.949, -16.024], [-4.102, -9.644, -16.027], [-4.096, -5.28, -15.985], [0.055, -9.614, -15.961], [-6.199, -7.457, -15.959], [0.065, -5.281, -15.941], [-6.191, -3.101, -15.921], [-4.117, -0.961, -15.908], [-0.961, -2.03, -15.127], [-3.068, -8.543, -15.131], [-3.017, -4.181, -15.012], [-5.166, -6.364, -14.993], [-5.179, -10.678, -14.992], [-1.013, -10.721, -14.988], [-7.204, -4.19, -14.957], [1.089, -8.531, -14.956], [-0.987, -6.384, -14.953], [-5.118, -2.049, -14.917], [-3.084, -6.386, -14.231], [-5.083, -4.226, -14.216], [-5.132, -8.496, -14.215], [-0.934, -4.143, -14.207], [-2.99, -2.046, -14.186], [1.043, -10.744, -14.192], [-1.042, -8.595, -14.194], [-7.229, -1.983, -14.186], [-3.126, -10.665, -14.175], [1.1, -6.363, -14.104], [-0.885, -1.993, -12.744], [-3.07, -8.477, -12.732], [-3.849, -5.151, -12.304], [-0.174, -9.823, -12.245], [-6.136, -7.568, -12.234], [-0.012, -5.089, -12.222], [-6.344, -0.781, -12.215], [-6.302, -3.541, -11.702], [-3.894, -0.811, -11.524], [-6.098, -10.121, -11.411], [-0.383, -7.41, -11.385], [-2.686, -3.222, -11.253], [-4.222, -7.022, -10.724], [-6.227, -3.598, -9.123], [-4.174, -0.088, -9.018], [2.083, -10.798, -8.972], [-0.075, -7.245, -8.907], [-2.033, -3.596, -8.872], [-4.164, -7.22, -8.366], [-6.261, -1.22, -8.07], [0.085, -4.802, -8.066], [-2.085, -1.173, -8.034], [-4.178, -4.642, -8.0], [-2.032, -8.609, -8.003], [-6.38, -8.479, -7.991], [-6.256, -8.427, -5.5], [0.0, -4.816, -5.5], [-2.085, -8.427, -5.5], [-4.17, -4.816, -5.5], [-6.256, -1.204, -5.5], [-2.085, -1.204, -5.5], [-4.17, -7.223, -4.666], [-6.256, -3.612, -4.666], [0.0, -7.223, -4.666], [-2.085, -3.612, -4.666], [-2.085, -10.835, -4.666], [0.0, 0.0, -4.666], [-4.17, -7.223, -2.112], [-6.256, -3.612, -2.112], [0.0, -7.223, -2.112], [-2.085, -3.612, -2.112], [-2.085, -10.835, -2.112], [0.0, 0.0, -2.112], [-6.256, -8.427, -1.277], [0.0, -4.816, -1.277], [-2.085, -8.427, -1.277], [-4.17, -4.816, -1.277], [-6.256, -1.204, -1.277], [-2.085, -1.204, -1.277], [-6.256, -8.427, 1.277], [0.0, -4.816, 1.277], [-2.085, -8.427, 1.277], [-4.17, -4.816, 1.277], [-6.256, -1.204, 1.277], [-2.085, -1.204, 1.277], [-4.17, -7.223, 2.112], [-6.256, -3.612, 2.112], [0.0, -7.223, 2.112], [-2.085, -3.612, 2.112], [-2.085, -10.835, 2.112], [0.0, 0.0, 2.112], [-4.17, -7.223, 4.666], [-6.256, -3.612, 4.666], [0.0, -7.223, 4.666], [-2.085, -3.612, 4.666], [-2.085, -10.835, 4.666], [0.0, 0.0, 4.666], [-6.256, -8.427, 5.5], [0.0, -4.816, 5.5], [-2.085, -8.427, 5.5], [-4.17, -4.816, 5.5], [-6.256, -1.204, 5.5], [-2.085, -1.204, 5.5], [0.17, -4.818, 8.021], [-4.039, -4.718, 8.039], [-6.212, -8.518, 8.05], [-6.418, -1.16, 8.069], [-2.28, -1.203, 8.098], [-1.953, -8.404, 8.12], [-4.119, -7.166, 8.47], [-1.844, -3.568, 8.904], [0.161, -7.18, 8.893], [-2.281, -10.797, 8.92], [-6.152, -3.537, 8.89], [-0.196, -0.075, 8.999], [-0.19, -2.926, 11.055], [-2.251, -5.288, 11.087], [-4.48, -7.599, 11.11], [-5.392, -3.682, 11.402], [0.717, -6.714, 11.464], [-3.165, -10.733, 11.487], [0.941, -10.571, 11.504], [-3.344, -6.445, 11.978], [-7.453, -4.149, 12.91], [-3.407, -4.238, 12.968], [-1.193, -1.948, 12.976], [-5.515, -6.459, 12.999], [-1.197, -6.301, 13.007], [-3.383, -8.618, 13.02], [-5.383, -1.959, 13.073], [0.816, -8.559, 13.092], [-5.419, -10.687, 13.102], [-1.248, -10.696, 13.117], [-1.259, -4.166, 13.75], [-3.354, -6.385, 13.778], [-3.3, -2.032, 13.779], [-7.481, -2.009, 13.794], [-1.265, -8.526, 13.812], [-5.448, -8.557, 13.842], [-5.445, -4.213, 13.887], [0.832, -6.347, 13.933], [0.841, -10.709, 13.963], [-3.329, -10.696, 13.972], [-0.203, -3.116, 14.709], [-2.3, -5.264, 14.757], [-4.389, -7.45, 14.785], [-4.386, -3.099, 14.808], [-0.206, -7.454, 14.851], [-2.301, -0.95, 14.856], [-6.467, -0.94, 14.855], [-2.274, -9.616, 14.868], [-6.459, -9.63, 14.869], [-6.474, -5.275, 14.865], [-2.292, -3.117, 15.511], [-2.299, -7.43, 15.519], [-4.378, -5.288, 15.531], [-0.223, -5.256, 15.549], [-6.481, -3.11, 15.559], [-6.459, -7.448, 15.589], [-0.205, -0.973, 15.595], [-4.373, -9.593, 15.601], [-0.21, -9.609, 15.617], [-4.366, -0.95, 15.615], [-2.295, -5.276, 17.426], [-2.288, -0.954, 17.444], [-4.375, -3.118, 17.427], [-6.466, -5.275, 17.426], [-0.213, -7.436, 17.434], [-2.294, -9.603, 17.443], [-6.461, -0.944, 17.442], [-0.213, -3.113, 17.439], [-4.374, -7.44, 17.439], [-6.462, -9.615, 17.446], [-4.38, -5.278, 18.181], [-4.376, -0.947, 18.192], [-6.464, -3.115, 18.18], [-0.209, -5.277, 18.188], [-2.292, -7.438, 18.184], [-4.377, -9.61, 18.192], [-0.206, -0.95, 18.189], [-2.296, -3.119, 18.188], [-6.465, -7.443, 18.187], [-0.208, -9.613, 18.191], [-3.335, -6.359, 19.199], [-3.335, -2.035, 19.212], [-5.421, -4.196, 19.204], [0.834, -6.36, 19.208], [-1.248, -8.524, 19.208], [-3.332, -10.695, 19.213], [-7.504, -2.033, 19.204], [-1.251, -4.2, 19.206], [-5.42, -8.527, 19.211], [0.835, -10.701, 19.212], [-3.331, -4.204, 19.955], [-1.247, -10.696, 19.96], [-5.422, -2.032, 19.955], [-7.508, -4.192, 19.96], [-1.257, -6.359, 19.958], [-3.33, -8.522, 19.954], [-5.42, -10.7, 19.953], [-1.242, -2.035, 19.958], [-5.416, -6.36, 19.956], [0.833, -8.531, 19.956]]}, "structure_relaxed_in_r2scan": {"lattice_angstrom": [[-8.341, 0.0, 0.0], [2.085, -10.835, 0.0], [-3.39, 1.084, 38.59]], "species": ["Mo", "Mo", "Mo", "Mo", "Mo", "Mo", "Mo", "Mo", "Mo", "Mo", "B", "B", "B", "B", "B", "B", "B", "B", "B", "B", "B", "B", "B", "B", "B", "B", "B", "B", "B", "B", "Mo", "Mo", "Mo", "Mo", "Mo", "Mo", "Mo", "Mo", "Mo", "Mo", "S", "S", "S", "S", "S", "S", "S", "Cd", "Cd", "Cd", "Cd", "Cd", "Cd", "S", "S", "S", "S", "S", "S", "Cd", "Cd", "Cd", "Cd", "Cd", "Cd", "S", "S", "S", "S", "S", "S", "Cd", "Cd", "Cd", "Cd", "Cd", "Cd", "S", "S", "S", "S", "S", "S", "Cd", "Cd", "Cd", "Cd", "Cd", "Cd", "S", "S", "S", "S", "S", "S", "Cd", "Cd", "Cd", "Cd", "Cd", "Cd", "S", "S", "S", "S", "S", "S", "Cd", "Cd", "Cd", "Cd", "Cd", "Cd", "S", "S", "S", "S", "S", "S", "Cd", "Cd", "Cd", "Cd", "Cd", "Cd", "S", "S", "S", "S", "S", "S", "S", "B", "Mo", "Mo", "Mo", "Mo", "Mo", "Mo", "Mo", "Mo", "Mo", "Mo", "B", "B", "B", "B", "B", "B", "B", "B", "B", "B", "B", "B", "B", "B", "B", "B", "B", "B", "B", "B", "Mo", "Mo", "Mo", "Mo", "Mo", "Mo", "Mo", "Mo", "Mo", "Mo", "Mo", "Mo", "Mo", "Mo", "Mo", "Mo", "Mo", "Mo", "Mo", "Mo", "B", "B", "B", "B", "B", "B", "B", "B", "B", "B", "B", "B", "B", "B", "B", "B", "B", "B", "B", "B", "Mo", "Mo", "Mo", "Mo", "Mo", "Mo", "Mo", "Mo", "Mo", "Mo"], "cartesian_positions_angstrom": [[-2.02, -9.62, -16.864], [0.075, -3.127, -16.859], [-4.124, -7.442, -16.846], [-2.035, -0.927, -16.847], [-2.015, -5.281, -16.823], [-4.119, -3.113, -16.831], [-6.193, -0.95, -16.821], [-6.211, -9.608, -16.81], [-6.197, -5.278, -16.779], [0.061, -7.436, -16.794], [-2.031, -3.104, -16.11], [-2.02, -7.438, -16.093], [0.071, -0.934, -16.085], [-4.114, -9.632, -16.084], [-4.105, -5.284, -16.05], [0.046, -9.609, -16.044], [-6.2, -7.452, -16.033], [0.062, -5.272, -16.016], [-6.196, -3.098, -15.998], [-4.124, -0.953, -16.01], [-0.964, -2.023, -15.213], [-3.076, -8.53, -15.206], [-3.022, -4.185, -15.066], [-5.171, -6.355, -15.044], [-5.198, -10.646, -15.045], [-1.026, -10.715, -15.06], [-7.2, -4.192, -15.009], [1.081, -8.517, -15.029], [-0.987, -6.38, -15.017], [-5.126, -2.043, -14.995], [-3.081, -6.355, -14.317], [-5.09, -4.212, -14.323], [-5.139, -8.5, -14.298], [-0.951, -4.154, -14.312], [-3.016, -2.037, -14.327], [1.037, -10.721, -14.294], [-1.029, -8.591, -14.291], [-7.238, -1.969, -14.302], [-3.124, -10.668, -14.296], [1.09, -6.359, -14.219], [-0.92, -1.976, -12.876], [-3.079, -8.476, -12.833], [-3.818, -5.117, -12.319], [-0.178, -9.828, -12.239], [-6.118, -7.591, -12.231], [-0.129, -5.043, -12.19], [-6.326, -0.831, -12.225], [-6.306, -3.588, -11.77], [-3.879, -0.894, -11.544], [-6.09, -10.15, -11.441], [-0.286, -7.418, -11.423], [-2.578, -3.238, -11.217], [-4.152, -7.034, -10.794], [-6.231, -3.614, -9.106], [-4.173, -0.06, -8.999], [2.099, -10.812, -8.955], [-0.056, -7.248, -8.894], [-2.024, -3.605, -8.787], [-4.159, -7.22, -8.412], [-6.244, -1.229, -8.095], [0.098, -4.82, -8.078], [-2.09, -1.154, -8.055], [-4.19, -4.664, -8.017], [-2.026, -8.582, -8.016], [-6.357, -8.48, -8.014], [-6.256, -8.427, -5.5], [0.0, -4.816, -5.5], [-2.085, -8.427, -5.5], [-4.17, -4.816, -5.5], [-6.256, -1.204, -5.5], [-2.085, -1.204, -5.5], [-4.17, -7.223, -4.666], [-6.256, -3.612, -4.666], [0.0, -7.223, -4.666], [-2.085, -3.612, -4.666], [-2.085, -10.835, -4.666], [0.0, 0.0, -4.666], [-4.17, -7.223, -2.112], [-6.256, -3.612, -2.112], [0.0, -7.223, -2.112], [-2.085, -3.612, -2.112], [-2.085, -10.835, -2.112], [0.0, 0.0, -2.112], [-6.256, -8.427, -1.277], [0.0, -4.816, -1.277], [-2.085, -8.427, -1.277], [-4.17, -4.816, -1.277], [-6.256, -1.204, -1.277], [-2.085, -1.204, -1.277], [-6.256, -8.427, 1.277], [0.0, -4.816, 1.277], [-2.085, -8.427, 1.277], [-4.17, -4.816, 1.277], [-6.256, -1.204, 1.277], [-2.085, -1.204, 1.277], [-4.17, -7.223, 2.112], [-6.256, -3.612, 2.112], [0.0, -7.223, 2.112], [-2.085, -3.612, 2.112], [-2.085, -10.835, 2.112], [0.0, 0.0, 2.112], [-4.17, -7.223, 4.666], [-6.256, -3.612, 4.666], [0.0, -7.223, 4.666], [-2.085, -3.612, 4.666], [-2.085, -10.835, 4.666], [0.0, 0.0, 4.666], [-6.256, -8.427, 5.5], [0.0, -4.816, 5.5], [-2.085, -8.427, 5.5], [-4.17, -4.816, 5.5], [-6.256, -1.204, 5.5], [-2.085, -1.204, 5.5], [0.149, -4.862, 8.0], [-4.065, -4.708, 8.036], [-6.219, -8.53, 8.028], [-6.446, -1.173, 8.048], [-2.296, -1.196, 8.089], [-2.014, -8.44, 8.082], [-4.145, -7.153, 8.499], [-1.847, -3.568, 8.901], [0.092, -7.25, 8.888], [-2.311, -10.827, 8.958], [-6.217, -3.541, 8.933], [-0.2, -0.083, 9.038], [-0.204, -2.924, 11.013], [-2.237, -5.23, 11.098], [-4.472, -7.568, 11.097], [-5.438, -3.712, 11.408], [0.647, -6.867, 11.359], [-3.171, -10.768, 11.474], [0.96, -10.59, 11.516], [-3.308, -6.43, 11.946], [-7.439, -4.13, 12.974], [-3.372, -4.23, 13.024], [-1.193, -1.958, 13.011], [-5.511, -6.432, 13.053], [-1.177, -6.283, 13.027], [-3.381, -8.606, 13.048], [-5.375, -1.959, 13.097], [0.826, -8.552, 13.106], [-5.395, -10.684, 13.141], [-1.245, -10.695, 13.139], [-1.235, -4.162, 13.794], [-3.344, -6.382, 13.767], [-3.285, -2.029, 13.794], [-7.471, -2.01, 13.827], [-1.261, -8.518, 13.818], [-5.444, -8.548, 13.862], [-5.425, -4.21, 13.92], [0.836, -6.316, 13.93], [0.846, -10.697, 13.977], [-3.316, -10.696, 13.985], [-0.192, -3.109, 14.757], [-2.289, -5.264, 14.814], [-4.386, -7.44, 14.791], [-4.369, -3.09, 14.828], [-0.199, -7.449, 14.856], [-2.292, -0.95, 14.87], [-6.453, -0.949, 14.869], [-2.265, -9.612, 14.879], [-6.448, -9.619, 14.888], [-6.466, -5.263, 14.892], [-2.288, -3.115, 15.56], [-2.295, -7.423, 15.528], [-4.362, -5.288, 15.584], [-0.216, -5.263, 15.602], [-6.463, -3.107, 15.605], [-6.458, -7.438, 15.618], [-0.195, -0.97, 15.625], [-4.367, -9.591, 15.636], [-0.203, -9.6, 15.646], [-4.358, -0.954, 15.644], [-2.293, -5.275, 17.422], [-2.277, -0.943, 17.434], [-4.368, -3.111, 17.418], [-6.462, -5.27, 17.416], [-0.206, -7.436, 17.416], [-2.288, -9.608, 17.434], [-6.452, -0.934, 17.435], [-0.204, -3.11, 17.429], [-4.37, -7.443, 17.419], [-6.456, -9.619, 17.431], [-4.371, -5.275, 18.172], [-4.369, -0.938, 18.182], [-6.456, -3.109, 18.168], [-0.205, -5.275, 18.18], [-2.289, -7.435, 18.175], [-4.371, -9.608, 18.179], [-0.2, -0.946, 18.178], [-2.287, -3.115, 18.175], [-6.46, -7.442, 18.174], [-0.201, -9.607, 18.184], [-3.33, -6.355, 19.197], [-3.328, -2.029, 19.2], [-5.415, -4.192, 19.197], [0.838, -6.357, 19.195], [-1.247, -8.518, 19.204], [-3.327, -10.688, 19.205], [-7.496, -2.029, 19.202], [-1.247, -4.196, 19.205], [-5.417, -8.52, 19.196], [0.842, -10.697, 19.204], [-3.334, -4.19, 19.959], [-1.243, -10.695, 19.962], [-5.415, -2.025, 19.955], [-7.503, -4.185, 19.956], [-1.246, -6.357, 19.95], [-3.334, -8.516, 19.946], [-5.418, -10.695, 19.963], [-1.235, -2.029, 19.955], [-5.415, -6.357, 19.948], [0.842, -8.529, 19.95]]}}], "notes_on_the_results": {"notes": ["in cells 1 and 2 the two interfaces together are rich in the semiconductor's anions, as the search could choose among a face's endings and add atoms; a real contact with fewer to draw on could have another barrier", "at electron barriers under 0.18 eV the Fermi level is inside r²SCAN's own conduction band, whose electrons may hold the barrier up", "the search could add or remove atoms at the chemical potentials given, as if from a reservoir, and the interface energy includes what that gained; had the two crystals been their only source, with pure elements left over, the same cells would give 2.21 J/m², or less if those elements reacted in turn", "the calculated gap is 0.2 to 0.4 eV narrower than the measured one"]}, "run_times": ["structure search with the learned potential PET-MAD, 2 runs (213 to 325 atoms): 1,447 to 1,897 s each on 16 vCPUs (AMD EPYC).", "r²SCAN relaxation in our DFT code (325 atoms): 1,091 s on 60 vCPUs (AMD EPYC).", "r²SCAN single point in our DFT code (325 atoms): 901 s on 60 vCPUs (AMD EPYC).", "r²SCAN relaxation in our DFT code (213 atoms): 484 s on 16 vCPUs (AMD EPYC).", "r²SCAN single point in our DFT code (213 atoms): 800 s on 60 vCPUs (AMD EPYC)."]}